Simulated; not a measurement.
{"formula": "CoAl3", "space_group": "P6_3/mmc", "property": "plasma frequency and Fermi velocity", "method": {"name": "r²SCAN", "program": "The DFT code and BoltzTraP2 26.3.1", "known_error": "In our tests on 28 metals, its plasma frequencies missed the measured ones by 13% in the median and were mostly too high, most of all in the magnets Fe and FeSn, at 1.7 and 2.6 times the measured."}, "notes": ["BoltzTraP2 interpolated the bands from 150 irreducible k-points. The sums over the Fermi surface are at 300 K, without spin–orbit coupling. The plasma frequency is Drude's, unscreened. All electrons are taken to have one mean free path λ, which isn't calculated. Correlations that make electrons heavier are left out."], "structure": {"cell": {"a": 4.116, "c": 7.499}, "sites": [["Co", "2c", "1/3", "2/3", 0.25], ["Al", "2b", 0, 0, 0.25], ["Al", "4f", "1/3", "2/3", 0.5772]], "relaxed_in": "r²SCAN", "starting_structure": "a calculated one from the Alexandria database"}, "values": {"plasma_frequency_eV": 3.7, "rms_fermi_velocity_1e5_m_per_s": 6.51, "resistivity_times_mean_free_path_1e-16_ohm_m2": 24.5, "lowest_plasma_frequency_eV": 3.51, "highest_plasma_frequency_eV": 3.79, "resistivity_times_mean_free_path_along_best_axis_1e-16_ohm_m2": 24.5, "resistivity_times_mean_free_path_along_worst_axis_1e-16_ohm_m2": 24.6}, "ground_state": {"method": "r²SCAN", "program": "dft", "energy_above_hull_meV_per_atom": 0, "magnetic_order": "none"}, "notes_on_the_results": {"notes": ["The plasma frequency is 3.79 eV in the ab plane and 3.51 along c, with a root mean square of 3.70. On their own k-mesh, these sums have 0.17 states per eV and atom at the Fermi level.", "The resistivity times λ is 24.5 × 10⁻¹⁶ Ω m² in the ab plane and 24.6 along c, with a harmonic mean of 24.5."]}, "run_times": {"this_property": ["r²SCAN single point with band energies, 2 runs (8 atoms, 600 k-points): 10 s (bands at 64 k-points) and 10 s (bands at 150 k-points) on 4 vCPUs (AMD EPYC).", "r²SCAN single point with band energies (8 atoms, 600 k-points, bands at 320 k-points): 7 s on 16 vCPUs (AMD EPYC).", "BoltzTraP2, band interpolation and Boltzmann transport, 2 runs (8 atoms, 6 bands): 7 s (64 irreducible k-points) and 7 s (150 irreducible k-points) on 4 vCPUs (Intel Xeon).", "Together these used 4.1 vCPU-minutes."]}}